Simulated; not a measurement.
{"formula": "Pd8AgSi2", "space_group": "Immm", "property": "electric field gradients and quadrupole couplings", "method": {"name": "r²SCAN", "program": "our DFT code", "known_error": "In our tests on 74 crystals, 83 quadrupole couplings of various elements lay typically 10% from the measured ones, and within 25% four times in five, though small ones can be far off."}, "notes": ["The gradients are for atoms at rest. Vzz is the tensor's principal value of largest size. A coupling is the size of eQVzz/h, for the isotope's tabulated quadrupole moment Q (Stone, IAEA, INDC(NDS)-0833, 2021). A site's number counts its element's sites in the structure's order."], "caution": "Some of these results are doubtful; see the notes after them.", "structure": {"cell": {"a": 3.897, "b": 6.945, "c": 12.053}, "sites": [["Pd", "4g", 0, 0.3091, 0], ["Pd", "4i", 0, 0, 0.1523], ["Pd", "8l", 0, 0.2145, 0.3362], ["Ag", "2b", 0, 0.5, 0.5], ["Si", "4j", 0.5, 0, 0.3107]], "relaxed_in": "r²SCAN", "starting_structure": "a guess, made by putting other elements into a known structure and scaling its cell"}, "values": {"sites": {"Pd1": {"Vzz_1e21_V_per_m2": 1.67, "asymmetry": 0.53, "Vzz_axis": "along c", "isotope": "105Pd", "quadrupole_coupling_size_MHz": 26.6, "highest_NQR_line_MHz": 7.6}, "Pd2": {"Vzz_1e21_V_per_m2": 3.07, "asymmetry": 0.76, "Vzz_axis": "along a", "isotope": "105Pd", "quadrupole_coupling_size_MHz": 49.0, "highest_NQR_line_MHz": 13.5}, "Pd3": {"Vzz_1e21_V_per_m2": -3.91, "asymmetry": 0.8, "Vzz_axis": "towards a neighbouring Pd", "isotope": "105Pd", "quadrupole_coupling_size_MHz": 62.4, "highest_NQR_line_MHz": 17.0}, "Ag": {"Vzz_1e21_V_per_m2": -0.96, "asymmetry": 0.57}, "Si": {"Vzz_1e21_V_per_m2": 1.89, "asymmetry": 0.83}}}, "ground_state": {"method": "r²SCAN", "program": "our DFT code", "energy_above_hull_meV_per_atom": 78, "magnetic_order": "none"}, "notes_on_the_results": {"notes": ["At Pd3, a coarser mesh of k-points changes the gradient by 5%.", "By Löwdin's projections, Pd1's d orbitals hold 9.38 electrons, and dxy + dx²−y² − (dxz + dyz)/2 − dz² is +0.09, with z along the axis of Vzz; Pd2's d orbitals hold 9.40 electrons, and dxy + dx²−y² − (dxz + dyz)/2 − dz² is +0.01, with z along the axis of Vzz; Pd3's d orbitals hold 9.33 electrons, and dxy + dx²−y² − (dxz + dyz)/2 − dz² is −0.07, with z along the axis of Vzz. These counts move charge from anions to cations, so they compare only between sites with like neighbours, and to about 0.03 electron. A positive imbalance makes Vzz more positive, but uneven p orbitals, which aren't counted, often outweigh it.", "The gradient at Pd1, Pd2 and Pd3 is what is left of large parts that cancel. In our repeats of gradients over 0.3 × 10²¹ V/m² that passed our other checks, our DFT code's and VASP's sizes differed by over a quarter at 3 of 36 sites of Pd and 12 of 55 of Pt.", "At Ag and Si, a coarser mesh of k-points may change the gradient by up to a quarter, or by 0.04 × 10²¹ V/m² where it is small.", "Where the asymmetry is near 1, Vzz's sign and axis say little."]}, "run_times": {"this_property": ["Our DFT code, r²SCAN single point with electric field gradients (11 atoms, 1,152 k-points): 27 s on 16 vCPUs (Intel Xeon).", "Our DFT code, r²SCAN single point with electric field gradients (11 atoms, 540 k-points): 40 s on 4 vCPUs (Intel Xeon).", "Our DFT code, r²SCAN single point (11 atoms, 540 k-points): 60 s on 4 vCPUs (Intel Xeon).", "Together these used 14 vCPU-minutes."]}}